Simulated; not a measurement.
{"formula": "Sr4BiSbN", "space_group": "Cmcm", "property": "relaxed structure and formation energy", "method": {"name": "r²SCAN+rVV10", "program": "dft", "known_error": "On compounds with a large volume per atom in our tests, it missed measured formation enthalpies by 0.06 eV per atom and volumes by 1.7% on average. Its competing phases and elements may have used any of our builds. Put on one zero, their energies agreed within 0.13 meV per atom in nine of ten, but about one magnetic run in fifty ended in another state."}, "notes": ["A learned potential took the relaxation's first steps, and DFT finished it. No distortion of lower symmetry was looked for, except any that an order of spins or orbitals brings, so the crystal may be unstable against one.", "The values with spin–orbit coupling rest on a further run, with no atom moved and the spins started along c. All the others leave it out.", "The hull is built from a list of measured and predicted phases of these elements, in the same method. Most of those were relaxed by a learned potential and then loosely by DFT, which in a few left the potential's cell as it was.", "Without spin–orbit coupling, which lowers free atoms of Tl, Pb, Bi and Po, the cohesive energy is too high.", "The states at the Fermi level are averaged over about 0.1 eV.", "A label such as Sr1 counts that element's sites, in the structure's order.", "Our list of phases has no other structure of this formula, so none was compared."], "caution": "Some of these results are doubtful; see the notes after them.", "structure": {"cell": {"a": 7.183, "b": 17.055, "c": 7.18}, "sites": [["Sr", "4c", 0, 0.0864, 0.25], ["Sr", "4c", 0, 0.4106, 0.25], ["Sr", "8d", 0.25, 0.25, 0], ["Bi", "4c", 0, 0.6096, 0.25], ["Sb", "4c", 0, 0.8879, 0.25], ["N", "4c", 0, 0.2505, 0.25]], "relaxed_in": "r²SCAN+rVV10", "before_relaxation": {"source": "a calculated one from the Alexandria database", "space_group": "Cmcm", "cell": {"a": 7.261, "b": 17.229, "c": 7.26}, "sites": [["Sr", "4c", 0, 0.0864, 0.25], ["Sr", "4c", 0, 0.4098, 0.25], ["Sr", "8d", 0.25, 0.25, 0], ["Bi", "4c", 0, 0.6093, 0.25], ["Sb", "4c", 0, 0.8877, 0.25], ["N", "4c", 0, 0.2512, 0.25]]}}, "values": {"formation_energy_eV_per_atom": -1.079, "energy_above_hull_meV_per_atom": 61, "cohesive_energy_eV_per_atom": 3.64, "band_gap_eV": 0.0, "states_at_fermi_level_per_eV_per_atom": 0.52, "unenhanced_sommerfeld_coefficient_mJ_per_K2_per_mol_of_atoms": 1.23, "density_g_per_cm3": 5.25, "volume_Å3_per_atom": 31.41, "magnetic_order": "ferromagnetic", "kind_of_order_is_decided_in_this_method": false, "net_moment_μB_per_formula_unit": 0.22, "formation_energy_with_spin_orbit_eV_per_atom": -1.086, "band_gap_with_spin_orbit_eV": 0.0, "dimensions_of_bonding": 3, "is_polar": false, "nearest_neighbours_Å": {"Sr–N": 2.54, "Sr–Bi": 3.39, "Sr–Sb": 3.39}, "neighbours": {"Sr1": "1 N at 2.80 Å, 3 Sb (1 at 3.39 and 2 at 3.62 Å) and 2 Bi at 3.61 Å", "Sr2": "1 N at 2.73 Å, 3 Bi (1 at 3.39 and 2 at 3.61 Å) and 2 Sb at 3.61 Å", "Sr3": "2 N at 2.54 Å (180° apart), 2 Sb at 3.46 Å and 2 Bi at 3.49 Å", "Bi": "9 Sr (1 at 3.39, 4 at 3.49 and 4 at 3.61 Å)", "Sb": "9 Sr at 3.39 to 3.62 Å", "N": "6 Sr (4 at 2.54, 1 at 2.73 and 1 at 2.80 Å) [NSr₆ octahedron, uneven bonds]"}, "shortest_distances_of_other_pairs_Å": {"Sr–Sr": 3.59}, "lowest_mixture_of_other_formulas": [{"formula": "Sr3BiN", "space_group": "Pm-3m", "share_of_atoms": 0.561, "formation_energy_eV_per_atom": -1.11, "structure_is_from": "the Materials Project"}, {"formula": "Sr5Sb4", "space_group": "Cmce", "share_of_atoms": 0.321, "formation_energy_eV_per_atom": -1.254, "structure_is_by_analogy": true}, {"formula": "Sr4Bi3", "space_group": "Pbam", "share_of_atoms": 0.071, "formation_energy_eV_per_atom": -1.121, "structure_is_by_analogy": true}, {"formula": "SrN2", "space_group": "I4/mmm", "share_of_atoms": 0.046, "formation_energy_eV_per_atom": -0.73, "structure_is_from": "the Materials Project"}], "energy_above_that_mixture_meV_per_atom": 61}, "notes_on_the_results": {"notes": ["The formation energy is relative to fcc Sr (ferromagnetic in r²SCAN+rVV10, unlike the real metal; the moments lower that metal by about 8 meV per Sr atom), rhombohedral Bi, rhombohedral Sb and N₂ molecules.", "The Sr₄Bi₃ in the mixture lies 22 meV per atom below a measured form, which is in space group I-43d (COD 4344124).", "The magnetic order is undecided, since the lowest states are too close to rank with confidence. DFT often gives a metal weak moments that the real one lacks, so this one's may not be real.", "Its states at the Fermi level have no value with spin–orbit coupling, since the ground state and the further runs with it and without it don't all have the same net moment, which may or may not be the coupling's doing.", "The moments vanish in a run with spin–orbit coupling, so the magnetic order that is given may exist only without it."]}, "run_times": {"relaxation_and_ground_state": ["The learned potential PET-MAD, first guess at the structure, which DFT may not use (14 atoms): 16 s on 4 vCPUs (AMD EPYC).", "r²SCAN+rVV10 single point, 4 runs (14 atoms): from 13 s (72 k-points, light settings) to 46 s (24 k-points, spin-polarised) on 4 vCPUs (Intel Xeon), summing to 1.8 min.", "r²SCAN+rVV10 single point, 12 runs: from 13 s (14 atoms, 72 k-points, spin-polarised, light settings) to 64 s (28 atoms, 100 k-points, spin-polarised) on 16 vCPUs, summing to 6.4 min.", "r²SCAN+rVV10 relaxation (14 atoms, 90 k-points, 5 steps): 17 s on 16 vCPUs (Intel Xeon).", "r²SCAN+rVV10 single point with band energies (14 atoms, 200 k-points, bands at 114 k-points, spin-polarised): 35 s on 16 vCPUs (AMD EPYC).", "r²SCAN+rVV10 single point with density of states (14 atoms, 48 k-points, 384-point k-mesh for the density of states, spin-polarised): 72 s on 16 vCPUs (Intel Xeon).", "r²SCAN+rVV10+SOC single point with density of states, 2 runs (14 atoms, 48 k-points, 384-point k-mesh for the density of states): 1.9 to 3.2 min each on 16 vCPUs (Intel Xeon).", "r²SCAN+rVV10+SOC single point with density of states (14 atoms, 48 k-points, 384-point k-mesh for the density of states): 9.1 min on 32 vCPUs (Intel Xeon).", "Together these used 8.6 vCPU-hours."]}}